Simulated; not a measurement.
{"formula": "LaAlF6", "space_group": "Fm-3m", "property": "relaxed structure and formation energy", "method": {"name": "r²SCAN", "program": "dft", "known_error": "On oxides and halides in our tests, it missed measured formation enthalpies by 0.07 eV per atom and volumes by 1% on average. Its competing phases and elements may have used any of our builds. Put on one zero, their energies agreed within 0.13 meV per atom in nine of ten, but about one magnetic run in fifty ended in another state."}, "notes": ["A learned potential took the relaxation's first steps, and DFT finished it. No distortion of lower symmetry was looked for, except any that an order of spins or orbitals brings, so the crystal may be unstable against one.", "The hull is built from a list of measured and predicted phases of these elements, in the same method. Most of those were relaxed by a learned potential and then loosely by DFT, which in a few left the potential's cell as it was.", "The formation energy is relative to double hcp La, fcc Al and F₂ molecules.", "Our list of phases has no other structure of this formula, so none was compared.", "The gap of a halide in r²SCAN is typically 25 to 35% too narrow, by our tests."], "structure": {"cell": {"a": 8.28}, "sites": [["La", "4a", 0, 0, 0], ["Al", "4b", 0.5, 0.5, 0.5], ["F", "24e", 0.2817, 0, 0]], "relaxed_in": "r²SCAN", "before_relaxation": {"source": "a calculated one from the Alexandria database", "space_group": "Fm-3m", "cell": {"a": 8.325}, "sites": [["La", "4a", 0, 0, 0], ["Al", "4b", 0.5, 0.5, 0.5], ["F", "24e", 0.2803, 0, 0]]}}, "values": {"formation_energy_eV_per_atom": -4.101, "energy_above_hull_meV_per_atom": 88, "cohesive_energy_eV_per_atom": 5.7, "band_gap_eV": 7.24, "gap_is_direct": true, "least_direct_gap_eV": 7.24, "density_g_per_cm3": 3.27, "volume_Å3_per_atom": 17.74, "magnetic_order": "none", "dimensions_of_bonding": 3, "is_polar": false, "nearest_neighbours_Å": {"Al–F": 1.81, "La–F": 2.33}, "neighbours": {"La": "6 F at 2.33 Å [LaF₆ octahedron]", "Al": "6 F at 1.81 Å [AlF₆ octahedron]", "F": "1 Al at 1.81 Å and 1 La at 2.33 Å"}, "lowest_mixture_of_other_formulas": [{"formula": "AlF3", "space_group": "R-3c", "share_of_atoms": 0.5, "formation_energy_eV_per_atom": -3.87, "structure_is_from": "the Materials Project"}, {"formula": "LaF3", "space_group": "P-3c1", "share_of_atoms": 0.5, "formation_energy_eV_per_atom": -4.508, "structure_is_from": "the Materials Project"}], "energy_above_that_mixture_meV_per_atom": 88}, "notes_on_the_results": {"notes": ["Through its 6 F, La shares corners with 6 Al. Through its 6 F, Al shares corners with 6 La.", "No moments survive from a start with parallel spins.", "The band gap is direct, at Γ."]}, "run_times": {"relaxation_and_ground_state": ["The learned potential PET-MAD, first guess at the structure, which DFT may not use (8 atoms): 11 s on 4 vCPUs (AMD EPYC).", "r²SCAN single point, 2 runs (8 atoms): 4 s (7×7×7 k-mesh) and 7 s (4×4×4 k-mesh, spin-polarised) on 4 vCPUs (AMD EPYC).", "r²SCAN relaxation (8 atoms, 4×4×4 k-mesh, 5 steps): 8 s on 4 vCPUs (AMD EPYC).", "r²SCAN single point with band energies, 2 runs (8 atoms, 4×4×4 k-mesh): 4 s (bands at 2 k-points) and 6 s (bands at 32 k-points) on 4 vCPUs (AMD EPYC).", "Together these used 2.7 vCPU-minutes."]}}